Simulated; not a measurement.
{"formula": "NaVO2F2", "space_group": "P2_1", "property": "Seebeck coefficient against doping and temperature", "of": {"carriers": "electrons"}, "method": {"name": "Boltzmann equation at a constant relaxation time, on HSE06's bands with spin–orbit coupling, as our own script fitted them to its levels and r²SCAN's", "program": "The DFT code and BoltzTraP2 26.3.1", "known_error": "In our only tests with gaps over 1 eV in r²SCAN, on three oxides and TiCoSb, whose gaps reach 2.2 eV, it fell short of all 14 measured coefficients, typically by a third."}, "notes": ["BoltzTraP2 interpolated the bands from 440 k-points that symmetry leaves distinct, and misses further points near the edges by about 2 meV.", "Each mass is that of one parabolic band with as many electrons and the same conductivity or Seebeck coefficient.", "While one sign of carrier conducts, the coefficient depends on how the relaxation time changes with energy, and not on its length. The second set of values has scattering in proportion to the density of states, which in doped crystals missed measurements by more, nearly always falling short, and sometimes had the wrong sign.", "Doping only moves the Fermi level in the static crystal's bands, which is crude at 10²¹ per cm³. Phonon drag and polarons are left out, and whether the crystal can be so doped or so heated isn't calculated.", "The remaining notes are on the crystal's structure and ground state.", "In a chromate or an alkali metal's vanadate, the gap in r²SCAN can be too wide, as four were by 15 to 23% in our tests."], "caution": "Some of these results are doubtful; see the notes after them.", "values": {"net_doping_per_cm3": [1e+18, 1e+19, 1e+20, 1e+21], "seebeck_coefficient_microvolt_per_K": {"300 K": [-766, -568, -370, -173], "600 K": [-810, -612, -413, -212], "900 K": [-829, -631, -432, -230]}, "seebeck_coefficient_with_scattering_by_density_of_states_microvolt_per_K": {"300 K": [-773, -575, -380, -202], "600 K": [-846, -648, -449, -250], "900 K": [-864, -665, -467, -264]}, "seebeck_coefficient_by_axis_microvolt_per_K": {"best conducting": {"300 K": [-767, -569, -371, -174], "600 K": [-811, -613, -414, -213], "900 K": [-830, -631, -432, -231]}, "second": {"300 K": [-691, -493, -294, -96], "600 K": [-742, -543, -345, -144], "900 K": [-770, -571, -373, -173]}, "third": {"300 K": [-691, -493, -294, -92], "600 K": [-751, -553, -355, -159], "900 K": [-790, -591, -393, -198]}}, "conductivity_over_relaxation_time_1e18_per_ohm_m_s": {"300 K": [0.011, 0.11, 1.1, 10], "600 K": [0.01, 0.1, 1.0, 10], "900 K": [0.0099, 0.099, 0.99, 9.8]}, "conductivity_over_relaxation_time_by_axis_1e18_per_ohm_m_s": {"best conducting": {"300 K": [0.032, 0.32, 3.2, 31], "600 K": [0.03, 0.3, 3.0, 30], "900 K": [0.03, 0.3, 3.0, 29]}, "second": {"300 K": [0.00043, 0.0043, 0.042, 0.29], "600 K": [0.00023, 0.0023, 0.022, 0.18], "900 K": [0.00016, 0.0016, 0.016, 0.14]}, "third": {"300 K": [8.8e-05, 0.00088, 0.0084, 0.058], "600 K": [4.7e-05, 0.00047, 0.0046, 0.038], "900 K": [3.6e-05, 0.00036, 0.0036, 0.032]}}, "fermi_level_above_the_conduction_band_bottom_eV": {"300 K": [-0.17, -0.11, -0.05, 0.02], "600 K": [-0.39, -0.27, -0.15, -0.02], "900 K": [-0.61, -0.43, -0.25, -0.06]}, "conductivity_mass_in_electron_masses": {"300 K": [2.6, 2.6, 2.6, 2.7], "600 K": [2.8, 2.8, 2.8, 2.8], "900 K": [2.8, 2.8, 2.8, 2.9]}, "seebeck_mass_in_electron_masses": {"300 K": [8.3, 8.3, 8.2, 7.5], "600 K": [5.8, 5.8, 5.8, 5.3], "900 K": [4.5, 4.5, 4.5, 4.1]}, "highest_power_factor_over_relaxation_time_1e10_W_per_m_K2_s": {"300 K": 31, "600 K": 45, "900 K": 52}, "doping_at_that_power_factor_per_cm3": {"300 K": 1e+21, "600 K": 1e+21, "900 K": 1e+21}, "seebeck_coefficient_at_that_power_factor_microvolt_per_K": {"300 K": -176, "600 K": -212, "900 K": -230}, "gap_of_these_bands_eV": 3.86}, "structure": {"cell": {"a": 6.38, "b": 3.532, "c": 7.151, "beta": 109.55}, "sites": [["Na", "2a", 0.1294, 0, 0.2143], ["V", "2a", 0.3638, 0.0394, 0.7854], ["O", "2a", 0.2162, 0.0427, 0.5582], ["O", "2a", 0.4065, 0.5116, 0.8598], ["F", "2a", 0.1237, 0.9988, 0.8873], ["F", "2a", 0.3587, 0.4985, 0.2423]], "relaxed_in": "r²SCAN", "starting_structure": "a measured one from the Crystallography Open Database"}, "ground_state": {"method": "r²SCAN", "program": "dft", "energy_above_hull_meV_per_atom": 0, "magnetic_order": "none"}, "notes_on_the_results": {"notes": ["The bands are r²SCAN's, corrected by a fit to HSE06's own levels at 45 k-points. Near the edges the fit misses a point that is left out of it by about 4 meV, on average.", "The bands have a gap of 3.86 eV, against a gap of 2.62 eV in r²SCAN with spin–orbit coupling.", "Within 0.3 eV of their bottom, the conduction bands have minima at the zone-boundary point k = (0.5, 0, 0) (one valley) and at the zone-boundary point k = (0.5, 0, −0.5) (one valley, 0.02 eV higher). Here k is in the reciprocal axes of the conventional cell. Valleys with a barrier of under 15 meV between them count as one.", "The values without an axis are for grains of all orientations side by side. In so low a symmetry the axes are the conductivity's principal ones, which are found anew at each doping and temperature. It can conduct under 5% as well along the second and along the third as it does at best, so the coefficient there is of little use.", "The highest power factor is sought among the dopings of 10¹⁷ to 10²¹ per cm³ that give the coefficient the carriers' own sign, and leave the Fermi level within 0.5 eV of the gap. At 600 and 900 K it is still rising at one of those limits."]}, "run_times": {"this_property": ["r²SCAN+SOC single point with band energies, 7 runs (12 atoms, 60 k-points): from 10 s (bands at 12 k-points) to 27 s (bands at 103 k-points) on 16 vCPUs (AMD EPYC), summing to 2.3 min.", "Gaussian-process model of a hybrid's correction to the bands, 3 runs: 3 s each on 4 vCPUs (AMD EPYC), summing to 9 s.", "HSE06+SOC single point with band energies, 2 runs (12 atoms, 45 k-points, light settings): 98 s (bands at 18 k-points) and 1.8 min (bands at 12 k-points) on 16 vCPUs (AMD EPYC).", "BoltzTraP2, band interpolation and Boltzmann transport (12 atoms, 14 bands, 440 irreducible k-points): 7 s on 4 vCPUs (AMD EPYC).", "BoltzTraP2, band interpolation and search for valleys (12 atoms, 14 bands, 440 irreducible k-points): 4 s on 4 vCPUs (AMD EPYC).", "Together these used 92 vCPU-minutes."]}}